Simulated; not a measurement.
{"formula": "Li3PaGe2Se6", "space_group": "C2/m", "property": "Bader charges", "method": {"name": "r²SCAN, with Bader's analysis of the density", "program": "our DFT code", "known_error": "In our tests on over 100 crystals, our DFT code's and VASP's mean charges of an element differed by 0.01 e in the median, and by about 0.3 e at most, in perchlorates, where our DFT code's match a calculation with all the electrons."}, "notes": ["A Bader charge is not an oxidation state: in a salt it's usually smaller, and in an alloy it also counts how the atoms share the space.", "Our own script averages the atoms' charges, and gives any maximum of the density on a bond between two like atoms of a non-metal or metalloid to those atoms.", "The values leave out spin–orbit coupling.", "The remaining notes are on the crystal's structure and ground state.", "Few compounds of Pa have been made, so a missing competing phase is likelier than usual.", "With spin–orbit coupling a gap in r²SCAN is usually too narrow, so it needn't be nearer the real one than the gap without."], "values": {"mean_charges_e": {"Li": 0.91, "Pa": 2.14, "Ge": 0.78, "Se": -1.07}, "mean_basin_volumes_Å3": {"Li": 4.1, "Pa": 19.9, "Ge": 17.8, "Se": 33.5}}, "structure": {"cell": {"a": 6.994, "b": 12.116, "c": 6.754, "beta": 110.15}, "sites": [["Li", "2a", 0, 0, 0], ["Li", "4g", 0, 0.3281, 0], ["Pa", "2d", 0, 0.5, 0.5], ["Ge", "4h", 0, 0.1651, 0.5], ["Se", "4i", 0.2524, 0, 0.7444], ["Se", "8j", 0.2467, 0.3362, 0.7472]], "relaxed_in": "r²SCAN", "starting_structure": "a calculated one from the Alexandria database"}, "ground_state": {"method": "r²SCAN", "program": "our DFT code", "energy_above_hull_meV_per_atom": 32, "magnetic_order": "none"}, "notes_on_the_results": {"notes": ["The remaining notes are on the crystal's structure and ground state.", "At its size, the gap in r²SCAN is typically 20 to 40% too narrow, by our tests, and can be under half the real one."]}, "run_times": {"this_property": ["Our DFT code, r²SCAN single point with Bader charges (12 atoms, 135 k-points): 84 s on 4 vCPUs (Intel Xeon)."]}}